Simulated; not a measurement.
{"series": "N adatoms on faces of Al", "what_changes": "the face", "about": "These values are gathered from the members' own records, and the series may have further members that aren't given here. A pair of members is compared in the methods that have both. The methods disagree on it if two put it in opposite orders, each by more than any stated margin, and it's otherwise too close to tell if one is within that margin. Signs are counted likewise. A percentage is null where the mean size is within the margin. Agreement between methods doesn't show that they're right.", "quantities": [{"quantity": "barrier for hopping, in the easiest direction, in eV", "methods_and_checks": ["Plane-wave PAW in the DFT code. Sites and paths were searched on a learned potential that was corrected to each member's first method, and were converged in every semilocal one, while any hybrid's values are single points. A barrier for hopping is the highest saddle on the lowest route that was found from the adatom's lowest site to a copy of it, less that site's energy. On flat faces, mostly of metals, r²SCAN+rVV10's barriers have a median error of 26% against 87 measurements, which misses our mark of 20%."], "members": [{"member": "Al(100)", "r²SCAN+rVV10": 0.541, "PBEsol": 0.484, "RPBE": 0.488}, {"member": "Al(110)", "r²SCAN+rVV10": 0.796, "PBEsol": 0.673, "RPBE": 0.634}, {"member": "Al(111)", "r²SCAN+rVV10": 0.816, "PBEsol": 0.733, "RPBE": 0.79}], "agreement": {"margin": 0.02, "all methods": {"on_each_member's_sign": {"agree": 3, "disagree": 0}, "on_each_pair's_order": {"agree": 2, "disagree": 0, "too_close_to_tell": 1}}, "PBEsol against r²SCAN+rVV10": {"on_each_member's_sign": {"agree": 3, "disagree": 0}, "on_each_pair's_order": {"agree": 2, "disagree": 0, "too_close_to_tell": 1}, "mean_difference": -0.0877, "mean_absolute_difference_as_percent_of_the_mean_size": 12.2, "mean_absolute_difference_in_changes_between_members_as_percent_of_their_mean_size": 24.0}, "RPBE against r²SCAN+rVV10": {"on_each_member's_sign": {"agree": 3, "disagree": 0}, "on_each_pair's_order": {"agree": 2, "disagree": 0, "too_close_to_tell": 1}, "mean_difference": -0.0803, "mean_absolute_difference_as_percent_of_the_mean_size": 11.2, "mean_absolute_difference_in_changes_between_members_as_percent_of_their_mean_size": 49.5}}}, {"quantity": "adsorption energy, in eV", "methods_and_checks": ["Plane-wave PAW in the DFT code. Sites and paths were searched on a learned potential that was corrected to each member's first method, and were converged in every semilocal one, while any hybrid's values are single points. An adsorption energy is from the clean slab and the free atom, and is negative where the atom binds. Against 26 measured adsorption energies of metal atoms, nearly all on metals, r²SCAN+rVV10's median error is 26% (0.53 eV; always guessing the measured median gives 15%), and it binds too strongly in 21. That misses our mark of 10%."], "members": [{"member": "Al(100)", "r²SCAN+rVV10": -5.989, "PBEsol": -6.657, "RPBE": -5.806}, {"member": "Al(110)", "r²SCAN+rVV10": -6.206, "PBEsol": -6.729, "RPBE": -5.862}, {"member": "Al(111)", "r²SCAN+rVV10": -6.308, "PBEsol": -6.838, "RPBE": -6.065}], "agreement": {"margin": 0.02, "all methods": {"on_each_member's_sign": {"agree": 3, "disagree": 0}, "on_each_pair's_order": {"agree": 3, "disagree": 0}}, "PBEsol against r²SCAN+rVV10": {"on_each_member's_sign": {"agree": 3, "disagree": 0}, "on_each_pair's_order": {"agree": 3, "disagree": 0}, "mean_difference": -0.574, "mean_absolute_difference_as_percent_of_the_mean_size": 9.3, "mean_absolute_difference_in_changes_between_members_as_percent_of_their_mean_size": 45.5}, "RPBE against r²SCAN+rVV10": {"on_each_member's_sign": {"agree": 3, "disagree": 0}, "on_each_pair's_order": {"agree": 3, "disagree": 0}, "mean_difference": 0.257, "mean_absolute_difference_as_percent_of_the_mean_size": 4.2, "mean_absolute_difference_in_changes_between_members_as_percent_of_their_mean_size": 50.5}}}]}